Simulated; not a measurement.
{"material": "amorphous SiO₂/largely crystalline HfO₂ with an oxide layer of 50% Po and 50% Ti", "family": "dipole layers between amorphous silica and largely crystalline hafnia", "design": {"dopant": "Po", "codopant": "Ti", "share": 50}, "added_cations_1e14_per_cm2": {"Po": 3.63, "Ti": 3.63}, "method": "Learned potentials made this structure. NEP89 quenched the two films, and PET-MAD relaxed them, and then, with every mass set to 25 u, melted the middle of the stack at 5000 K, held it at 3200 K for 4.5 ps, cooled it to 1400 K in 9 ps and then to 100 K, and relaxed it. r²SCAN at 500 eV (PAW, Γ point, dipole correction) then relaxed it for up to 12 steps, towards 0.12 eV/Å. Atoms tagged 0 stayed where the potentials put them, and those tagged 2 moved as one body. The undoped stacks' and crystalline oxides' values were calculated beforehand in the DFT code, with the same PAW files. A threshold shift is the vacuum step of a blank, which is the same stack with a layer of HfO₂, less this stack's.", "check_against_measurements": "This method missed its check: for six elements, differences between mean shifts were 0.32 V off, where 0.25 was allowed and predicting no change gives 0.44. That supports a large change's direction, and not its size. The other quantities are unchecked. No measured shift was compared for Po. Measured with Ti alone, in other stacks: about +0.25 V for 1 nm of its oxide (Maeng et al., Applied Physics Letters 96, 082905, 2010).", "limits": "There is no silicon channel, gate metal or fixed charge, and the layer was put at the interface by hand. The potentials have no explicit long-range electrostatics. PET-MAD's energies favour large dipoles more than r²SCAN's do, so it probably exaggerates differences between layers. The slab's free faces can set its gap. The melt's height is fixed by an assumed volume for each oxide, which the added thickness mostly repeats.", "note": "This is one small glass. Its step scatters from glass to glass by 0.6 to 1.2 V, depending on the layer, so only the mean of many is a prediction. A state's shares are as the DFT code divides it among the atoms, and another division would give other shares.", "zero_of_the_shifts": "The blank only adds HfO₂ to HfO₂, which should shift nothing, yet its vacuum step lies 0.26 ± 0.05 V from that of the stack with no layer, for an unknown cause. So the zero of these shifts is unsure by about that much, and those from the blank were mostly more negative than the measured ones.", "threshold_shift_of_all_cells_V": {"mean": -0.823, "standard_error": 0.069, "cells": 125, "mean_from_the_stack_with_no_layer": -0.55}, "r2SCAN": {"vacuum_step_hafnia_less_silica_eV": -0.198, "slab_gap_eV": 2.407, "highest_filled_state_shares": {"O": 0.95, "Si": 0.0, "Hf": 0.05, "Ti": 0.0, "Po": 0.0}, "lowest_empty_state_shares": {"O": 0.26, "Si": 0.01, "Hf": 0.01, "Ti": 0.61, "Po": 0.12}, "threshold_shift_V": -1.643, "largest_force_left_eV_per_angstrom": 0.108, "dopants": {"Po": {"effective_coordination_number": 3.73, "oxygen_bond_angstrom": 2.082, "share_of_its_oxygens_on_Si": 0.38, "share_of_its_oxygens_on_Hf": 0.54}, "Ti": {"effective_coordination_number": 4.24, "oxygen_bond_angstrom": 1.869, "share_of_its_oxygens_on_Si": 0.35, "share_of_its_oxygens_on_Hf": 0.71}}, "Si_O_Si_bridges": 40, "oxygens_on_one_Si": 16, "O_O_bonds": 0}, "structure_from_the_learned_potentials": {"cell_angstrom": [10.5, 10.5, 30.0], "elements": "O Si O Si O O Si Si O Si O Si O O O O Si O O O O Si Si O O O Si O O O O O Si O O O O Si O O O O Si O O Si Si Si O O O Si O O Si O O O O O O Si Si O O O O O Si Si Si Si O Hf O O Hf O O O Hf Hf O O O Hf O Hf O Hf O O Hf O O O O Hf O O O O O Hf Hf O O Hf Hf O O Hf Hf O Hf O O Hf O O O O O O O O Hf O Hf O Hf O O O O O O Hf O O O Hf Hf Hf Ti O O Ti O Ti O O O Po O O O O Po O O Ti O Po Po O O O", "tags": "001110000111110001010111100110010101011101101011111100110110000000000011112222222112121111212222121111112121222222222121111222211122121211112111111111111111111111111111", "positions_angstrom": [[10.264, 2.8, 5.743], [2.263, 7.018, 7.287], [3.072, 4.382, 13.55], [7.771, 9.599, 11.36], [2.186, 7.19, 11.423], [3.798, 2.827, 8.532], [10.419, 5.594, 7.783], [8.931, 3.667, 6.252], [3.517, 6.931, 6.284], [5.612, 3.753, 18.218], [4.709, 1.022, 10.459], [3.607, 2.162, 9.998], [7.027, 6.534, 12.374], [3.884, 8.997, 10.101], [2.628, 7.058, 8.868], [5.298, 7.05, 8.108], [6.586, 6.3, 8.7], [4.56, 6.705, 11.089], [7.691, 7.498, 8.765], [9.171, 6.412, 10.862], [1.378, 5.684, 7.104], [9.058, 1.634, 11.327], [2.359, 6.598, 17.316], [8.964, 2.793, 10.23], [10.365, 0.812, 10.905], [4.754, 1.205, 6.591], [3.985, 2.627, 6.928], [6.244, 9.231, 10.935], [8.31, 3.599, 15.05], [5.816, 10.239, 8.561], [1.142, 0.468, 6.373], [1.273, 7.72, 16.862], [9.658, 3.0, 8.813], [2.467, 5.383, 16.226], [2.437, 2.69, 6.379], [4.203, 2.089, 13.121], [10.167, 6.987, 8.559], [5.852, 5.8, 11.514], [3.563, 3.418, 11.014], [1.291, 6.089, 13.995], [7.506, 3.908, 5.465], [1.712, 9.755, 11.476], [5.153, 10.006, 10.032], [3.308, 9.922, 7.683], [0.558, 0.289, 14.69], [5.055, 7.336, 6.521], [1.193, 0.176, 10.246], [9.058, 7.471, 9.658], [6.478, 5.471, 10.078], [4.505, 3.341, 17.125], [8.94, 8.904, 10.443], [4.077, 3.574, 12.552], [1.452, 8.335, 6.779], [1.031, 9.946, 8.78], [3.323, 7.486, 10.279], [2.206, 1.41, 10.055], [5.306, 8.948, 6.297], [1.948, 5.81, 18.707], [5.397, 4.529, 12.403], [5.923, 6.235, 5.655], [10.247, 4.506, 8.965], [1.723, 9.815, 7.358], [6.281, 4.722, 6.226], [6.855, 5.044, 7.716], [4.933, 3.802, 6.298], [8.547, 2.899, 7.634], [9.44, 5.187, 6.561], [0.447, 2.175, 8.228], [0.943, 2.064, 6.658], [4.836, 10.209, 7.256], [9.231, 3.486, 13.757], [8.672, 6.204, 12.379], [5.637, 5.372, 18.486], [6.927, 1.242, 16.798], [0.551, 6.246, 24.471], [0.546, 8.687, 24.533], [9.301, 2.299, 24.11], [2.297, 6.295, 22.512], [4.047, 6.244, 24.47], [2.298, 1.047, 22.529], [2.297, 7.541, 24.102], [0.115, 7.473, 15.197], [10.412, 2.606, 20.084], [9.298, 9.02, 22.72], [2.143, 2.536, 15.827], [5.8, 2.299, 24.11], [4.439, 7.634, 20.334], [5.912, 1.352, 20.429], [9.334, 5.121, 18.709], [2.603, 6.646, 20.463], [5.795, 6.299, 22.512], [10.343, 3.336, 17.197], [0.55, 4.882, 22.994], [2.298, 3.765, 22.713], [7.549, 8.688, 24.535], [0.549, 3.444, 24.529], [9.017, 10.136, 18.883], [9.298, 7.543, 24.103], [7.418, 10.156, 20.891], [3.77, 7.325, 17.627], [7.052, 3.232, 17.576], [2.278, 2.889, 18.661], [0.896, 0.4, 17.679], [0.563, 9.421, 19.061], [4.048, 10.134, 23.011], [0.593, 5.282, 20.816], [9.301, 6.295, 22.516], [0.636, 4.002, 18.991], [7.55, 10.135, 23.013], [5.8, 3.77, 22.715], [7.55, 1.002, 24.488], [2.299, 2.297, 24.111], [0.548, 10.134, 23.011], [9.302, 3.765, 22.711], [7.552, 4.882, 22.992], [0.552, 1.0, 24.487], [4.046, 8.686, 24.531], [9.211, 6.244, 20.352], [4.05, 1.0, 24.486], [6.446, 0.419, 18.621], [6.002, 8.498, 18.133], [5.659, 1.824, 15.362], [8.762, 1.124, 16.385], [5.8, 9.024, 22.723], [7.552, 3.444, 24.525], [5.799, 1.051, 22.529], [5.798, 7.542, 24.102], [7.475, 7.524, 20.02], [4.161, 9.287, 18.953], [7.643, 2.228, 20.637], [4.048, 4.881, 22.994], [2.297, 9.02, 22.72], [7.508, 5.131, 20.925], [9.299, 1.046, 22.53], [3.996, 5.227, 20.875], [7.547, 6.247, 24.466], [0.373, 10.3, 20.822], [9.252, 1.149, 20.461], [10.205, 7.742, 19.612], [7.847, 9.46, 12.96], [4.048, 3.442, 24.527], [8.665, 4.671, 16.771], [0.179, 1.494, 16.268], [5.832, 6.171, 20.415], [3.177, 2.107, 17.394], [8.959, 4.671, 12.702], [3.761, 0.406, 17.804], [5.66, 6.948, 17.054], [6.622, 10.024, 15.371], [7.474, 9.264, 19.296], [9.07, 8.606, 15.768], [7.335, 6.221, 16.628], [2.322, 8.568, 19.518], [2.117, 0.126, 13.387], [4.128, 9.908, 13.832], [1.761, 8.614, 13.975], [7.788, 0.688, 11.069], [9.266, 7.192, 13.497], [2.944, 7.017, 13.344], [4.442, 10.35, 20.625], [10.046, 5.745, 15.86], [1.791, 4.236, 14.949], [0.294, 3.401, 14.235], [5.732, 0.704, 13.722], [7.427, 8.213, 14.671], [5.244, 7.329, 15.411], [5.204, 2.959, 19.559], [8.999, 2.134, 12.852]]}, "structure_after_r2SCAN": {"cell_angstrom": [10.5, 10.5, 30.0], "elements": "O Si O Si O O Si Si O Si O Si O O O O Si O O O O Si Si O O O Si O O O O O Si O O O O Si O O O O Si O O Si Si Si O O O Si O O Si O O O O O O Si Si O O O O O Si Si Si Si O Hf O O Hf O O O Hf Hf O O O Hf O Hf O Hf O O Hf O O O O Hf O O O O O Hf Hf O O Hf Hf O O Hf Hf O Hf O O Hf O O O O O O O O Hf O Hf O Hf O O O O O O Hf O O O Hf Hf Hf Ti O O Ti O Ti O O O Po O O O O Po O O Ti O Po Po O O O", "tags": "001110000111110001010111100110010101011101101011111100110110000000000011112222222112121111212222121111112121222222222121111222211122121211112111111111111111111111111111", "positions_angstrom": [[10.264, 2.8, 5.743], [2.263, 7.018, 7.287], [3.071, 4.355, 13.514], [7.768, 9.59, 11.368], [2.209, 7.178, 11.44], [3.798, 2.827, 8.532], [10.419, 5.594, 7.783], [8.931, 3.667, 6.252], [3.517, 6.931, 6.284], [5.594, 3.716, 18.17], [4.698, 1.012, 10.454], [3.603, 2.158, 9.997], [7.028, 6.529, 12.364], [3.881, 8.99, 10.099], [2.628, 7.058, 8.868], [5.298, 7.05, 8.108], [6.586, 6.3, 8.7], [4.577, 6.703, 11.074], [7.691, 7.498, 8.765], [9.165, 6.412, 10.845], [1.378, 5.684, 7.104], [9.046, 1.629, 11.313], [2.371, 6.541, 17.269], [8.947, 2.788, 10.217], [10.356, 0.816, 10.888], [4.754, 1.205, 6.591], [3.985, 2.627, 6.928], [6.239, 9.228, 10.933], [8.3, 3.59, 15.009], [5.816, 10.239, 8.561], [1.142, 0.468, 6.373], [1.307, 7.665, 16.789], [9.658, 3.0, 8.813], [2.503, 5.349, 16.152], [2.437, 2.69, 6.379], [4.273, 2.073, 13.091], [10.167, 6.987, 8.559], [5.859, 5.793, 11.502], [3.568, 3.414, 11.008], [1.284, 6.074, 13.958], [7.506, 3.908, 5.465], [1.687, 9.748, 11.477], [5.15, 9.999, 10.031], [3.308, 9.922, 7.683], [0.54, 0.321, 14.584], [5.055, 7.336, 6.521], [1.188, 0.172, 10.248], [9.059, 7.479, 9.654], [6.487, 5.46, 10.069], [4.48, 3.35, 17.069], [8.936, 8.908, 10.437], [4.098, 3.555, 12.542], [1.452, 8.335, 6.779], [1.031, 9.946, 8.78], [3.327, 7.477, 10.284], [2.199, 1.41, 10.065], [5.306, 8.948, 6.297], [1.946, 5.754, 18.643], [5.408, 4.525, 12.392], [5.923, 6.235, 5.655], [10.247, 4.506, 8.965], [1.723, 9.815, 7.358], [6.281, 4.722, 6.226], [6.855, 5.044, 7.716], [4.933, 3.802, 6.298], [8.547, 2.899, 7.634], [9.44, 5.187, 6.561], [0.447, 2.175, 8.228], [0.943, 2.064, 6.658], [4.836, 10.209, 7.256], [9.229, 3.488, 13.724], [8.673, 6.202, 12.364], [5.645, 5.332, 18.442], [6.918, 1.18, 16.795], [0.538, 6.192, 24.426], [0.533, 8.633, 24.487], [9.287, 2.245, 24.064], [2.283, 6.241, 22.467], [4.033, 6.19, 24.424], [2.284, 0.993, 22.483], [2.284, 7.487, 24.056], [0.087, 7.429, 15.184], [10.427, 2.569, 20.05], [9.284, 8.966, 22.674], [2.155, 2.481, 15.747], [5.786, 2.245, 24.065], [4.42, 7.582, 20.27], [5.907, 1.302, 20.398], [9.307, 5.047, 18.677], [2.593, 6.579, 20.428], [5.781, 6.245, 22.466], [10.368, 3.319, 17.12], [0.537, 4.828, 22.949], [2.284, 3.711, 22.668], [7.535, 8.634, 24.489], [0.535, 3.39, 24.484], [8.994, 10.166, 18.828], [9.284, 7.489, 24.057], [7.415, 10.108, 20.846], [3.784, 7.26, 17.572], [7.03, 3.195, 17.52], [2.25, 2.821, 18.585], [0.861, 0.313, 17.589], [0.518, 9.363, 19.005], [4.035, 10.08, 22.965], [0.588, 5.283, 20.741], [9.287, 6.241, 22.47], [0.63, 3.963, 18.95], [7.536, 10.081, 22.967], [5.786, 3.716, 22.67], [7.536, 0.948, 24.442], [2.285, 2.243, 24.065], [0.535, 10.08, 22.966], [9.288, 3.711, 22.666], [7.538, 4.828, 22.946], [0.538, 0.946, 24.442], [4.033, 8.632, 24.485], [9.18, 6.206, 20.308], [4.036, 0.946, 24.441], [6.421, 0.345, 18.586], [6.005, 8.44, 18.078], [5.6, 1.755, 15.384], [8.74, 1.124, 16.325], [5.786, 8.97, 22.678], [7.538, 3.39, 24.48], [5.785, 0.997, 22.483], [5.784, 7.488, 24.056], [7.438, 7.483, 20.004], [4.14, 9.23, 18.927], [7.633, 2.183, 20.541], [4.034, 4.827, 22.948], [2.284, 8.966, 22.674], [7.497, 5.088, 20.867], [9.286, 0.992, 22.484], [3.981, 5.174, 20.816], [7.533, 6.193, 24.42], [0.345, 10.218, 20.764], [9.255, 1.119, 20.431], [10.052, 7.716, 19.419], [7.833, 9.416, 12.956], [4.034, 3.388, 24.481], [8.645, 4.626, 16.761], [0.163, 1.453, 16.225], [5.817, 6.123, 20.388], [3.196, 2.064, 17.343], [8.937, 4.661, 12.661], [3.747, 0.358, 17.748], [5.66, 6.917, 17.022], [6.643, 9.978, 15.375], [7.494, 9.212, 19.264], [9.068, 8.56, 15.794], [7.338, 6.212, 16.571], [2.283, 8.498, 19.453], [2.127, 0.084, 13.37], [4.167, 9.88, 13.78], [1.787, 8.595, 13.97], [7.775, 0.681, 11.073], [9.284, 7.175, 13.472], [2.913, 6.993, 13.35], [4.427, 10.295, 20.566], [10.009, 5.726, 15.847], [1.81, 4.163, 14.929], [0.297, 3.411, 14.169], [5.746, 0.666, 13.744], [7.42, 8.169, 14.702], [5.3, 7.371, 15.365], [5.188, 2.895, 19.491], [8.982, 2.131, 12.833]]}, "run_times": ["melt and quench of 2 cells with the learned potential PET-MAD, 64 runs (168 atoms): 2,137 to 4,847 s each on 4 vCPUs (AMD EPYC, Intel Xeon).", "r²SCAN relaxation, 127 runs (168 atoms): 443 to 2,405 s each on 16 vCPUs (AMD EPYC, Intel Xeon).", "HSE06 single point, 4 runs (168 atoms): 873 to 1,854 s each on 16 vCPUs (AMD EPYC, Intel Xeon)."]}